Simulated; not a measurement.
{"formula": "SeO2", "space_group": "Pmc2_1", "property": "large polarons", "method": {"name": "r²SCAN+rVV10, by Fröhlich's model and Feynman's solution of it, from the band masses, the Born charges and the vibrations at Γ, with the response to a field in r²SCAN", "program": "dft", "known_error": "In our tests on six simple semiconductors and halides, the electrons' coupling lay within 20% of the value that follows from measurements in five (listed by Devreese, arXiv:cond-mat/0004497) and was half of it in CuCl (whose measured phonon we took from memory), and holes, edges of d or f bands and compounds of Pb, Bi or Po weren't tested."}, "notes": ["Spin–orbit coupling is left out. Where an edge is made of the levels of Se, other than s levels, it can change that carrier's mass severalfold, and the other values change with the mass.", "Masses are in electron masses, at the polar phonons' energy from each band edge, and α is the Fröhlich coupling. The model leaves out short-range forces, which can trap a carrier whatever its α.", "Here k is in the reciprocal vectors of the cell that is given.", "The remaining notes are on the crystal's structure and ground state.", "The gap in r²SCAN+rVV10 is typically 20 to 30% too narrow, by our tests."], "caution": "Some of these results are doubtful; see the notes after them.", "values": {"electron_frohlich_coupling": 2.49, "electron_polaron_binding_meV": 161, "electron_polaron_mass_m_e": 2.1, "hole_frohlich_coupling": 3.54, "hole_polaron_binding_meV": 239, "hole_polaron_mass_m_e": 6.7, "mean_longitudinal_polar_phonon_meV": 64}, "structure": {"cell": {"a": 5.082, "b": 4.488, "c": 7.329}, "sites": [["Se", "2a", 0, 0.1265, 0], ["Se", "2b", 0.5, 0.2542, 0.3788], ["O", "2a", 0, 0.268, 0.205], ["O", "2b", 0.5, 0.3907, 0.9222], ["O", "4c", 0.2506, 0.1493, 0.5427]], "relaxed_in": "r²SCAN+rVV10", "starting_structure": "a calculated one from the Materials Project"}, "ground_state": {"method": "r²SCAN+rVV10", "program": "dft", "energy_above_hull_meV_per_atom": 0, "magnetic_order": "none"}, "notes_on_the_results": {"notes": ["ε∞ is 3.98 and ε₀ is 10.1, and 1/ε∞ − 1/ε₀, as a mean over directions, is 0.142. The longitudinal polar modes that screen most lie between 37 and 112 meV. One mean stands for them only roughly.", "Electrons, at a point near k = (0, 0.12, 0): the conductivity mass is 1.0, and α uses ⟨√m⟩² = 1.4. Summed over the polar modes, α is 2.49, and with a mean phonon of 63 meV the length √(ħ/2mω) is 6.6 Å. The polaron is bound by 161 meV, and its mass is 2.1. With the band's anisotropy, the coupling adds to the polaron's mass, to first order, as α = 3.59 would in a round band. By direction and band, the masses run from about 0.44 to 6.3 or more, so one mass stands for them only roughly. Another valley at the zone-boundary point k = (0.5, 0.5, 0), 0.10 eV further from the gap, is left out.", "Holes, at the zone-boundary point k = (0.5, 0, 0): the conductivity mass is 2.9, and α uses ⟨√m⟩² = 2.8. Summed over the polar modes, α is 3.54, and with a mean phonon of 64 meV the length √(ħ/2mω) is 4.6 Å. The polaron is bound by 239 meV, and its mass is 6.7. So heavy a carrier, with so short a length, may really be a small polaron, which this model doesn't describe.", "Each band within 0.12 eV of an edge is calculated out to 0.4 Å⁻¹ from it, and interpolated smoothly between the calculated directions. The conductivity mass is from the carriers' mean squared speed in those bands, by Boltzmann's weights. Their kT is set to two fifths of the phonons' energy, so that a parabolic band's current would be carried at that energy.", "For the coupling and the range of masses, a band is taken as a parabola in each direction, which understates α and the polaron's mass where it flattens further out. Where it doesn't reach the phonons' energy, the parabola is fitted where it comes nearest to that, and is rough. In the coupling, a split-off band counts by its Boltzmann factor at 300 K, or is left out if it's over 0.04 eV away and flat in some direction. A polaron's mass is the conductivity mass times the factor that Feynman's whole solution gives for the ellipsoid that best fits its band."]}, "run_times": {"this_property": ["r²SCAN+rVV10 finite-difference Γ-point phonons with their ground state (12 atoms, 72 k-points): 6.2 min on 16 vCPUs (AMD EPYC).", "r²SCAN DFPT permittivity and Born charges with their ground state (12 atoms, 72 k-points, 288-point k-mesh for the field's response in a reduced basis): 54 s on 16 vCPUs (AMD EPYC).", "r²SCAN+rVV10 single point with band energies (12 atoms, 72 k-points, bands at 98 k-points): 22 s on 16 vCPUs (Intel Xeon).", "r²SCAN+rVV10 single point with band energies, 4 runs (12 atoms, 72 k-points): from 7 s (bands at 4 k-points) to 18 s (bands at 56 k-points) on 4 vCPUs, summing to 52 s.", "Together these used 2.1 vCPU-hours."]}}